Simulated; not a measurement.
{"reaction": "Ir(MeCp)(C2H4)2 + NH3 → Ir(NH2)(C2H4)2 + MeCpH", "what": "Exchange of MeCp in bis(ethylene)(methylcyclopentadienyl)iridium with NH3, in the gas", "ligands": {"MeCp": "methylcyclopentadienyl", "C2H4": "ethylene", "NH2": "amido"}, "about": "Each species is calculated as one uncharged molecule in vacuum, in its lowest form found, whatever its form in a real solid, liquid or vapour. Molecules are chosen to fill series, and some have never been made.", "series": ["Exchange of MeCp in M(MeCp)(C2H4)2 with NH3, in the gas", "Exchange of X in Ir(C2H4)2X with NH3, in the gas"], "method": {"program": "The DFT code, in Gaussian basis sets, with all electrons and scalar relativity (X2C).", "structures": "Shapes, conformers and spins were searched with the learned potential OrbMol-v2. The lowest few of each spin were then relaxed in PBE0-D3(BJ), which also gave the harmonic vibrations. That used x2c-TZVPPall on C and H, and the energies' basis on other atoms.", "energies": "Single points on those structures, each with a search for lower electronic states, in x2c-TZVPPall (quadruple zeta from K on) with added diffuse functions, and with no counterpoise correction. Open shells are unrestricted, and so is a singlet where that lowers it. Each species has the spin that is lowest in ωB97M-V, which is the main method. ωB97M(2) is a double hybrid. Its second-order term can fail badly for a partly filled d shell, above all in the first row.", "CCSD(T)": "On restricted Hartree–Fock orbitals, in x2c-TZVPPall, plus MP2's change on going to x2c-QZVPPall with added diffuse functions. Hf to Hg instead have cc-pwCVTZ-PP and cc-pwCVQZ-PP, with core potentials. The valence is correlated, with any shells just under it, and the rest is frozen. It isn't extrapolated to a complete basis.", "thermal_terms": "An ideal gas at 1 bar, of rigid rotors with PBE0-D3(BJ)'s unscaled harmonic vibrations. The entropy of modes under about 100 cm⁻¹ is damped by Grimme's formula. Only one conformer counts, so entropies and free energies of floppy molecules are rough. All the methods share these terms, and the spin–orbit shift.", "charges_and_bond_orders": "Intrinsic charges and spin populations come from the DFT code's own form of intrinsic atomic orbitals, and bond orders are Wiberg–Mayer indices in similar orbitals.", "spin_orbit_coupling": "Its shift is that of self-consistent two-component PBE0, in a triple-zeta basis with spin–orbit core potentials on heavy atoms. A light degenerate radical has its first-order lowering instead, and a free F, Cl or Br atom has its hydride's shift plus that lowering (an atom's from the DFT code's built-in PBE atom)."}, "check_against_measurements": "This reaction counts as unchecked, as the check had too few cases like it. On 30 measured exchange enthalpies (nearly all the mean, per ligand, of replacing all of a centre's halides, methyls or hydrides with HF or water), ωB97M-V is off by a mean of 5 kJ/mol (11%), and passes the marks that were set beforehand.", "check_of_the_search": "Of 139 random reactions that were searched again, with 2.5 times the effort and other random starts, 0 of 263 species and 2 of 32 saddles came out over 4 kJ/mol lower. The largest fall in a barrier was 41 kJ/mol (13%). The reaction enthalpies moved by a mean of 0.1 kJ/mol (0.04%). That leaves out 1 whose repeat hadn't ended.", "products_less_reactants": {"enthalpy_at_298_K_kJ_per_mol": {"ωB97M-V": 229.2, "PBE0-D3(BJ)": 219.2, "r²SCAN-D4": 203.3, "ωB97M(2)": 249.2, "CCSD(T)": 225.1}, "agreement": "The 5 values agree on its sign. They span 46 kJ/mol, or 20% of ωB97M-V's.", "its_parts_kJ_per_mol": {"ωB97M-V electronic energy": 235.5, "spin–orbit shift": -1.8, "PBE0-D3(BJ) zero-point energy": -2.1, "heating to 298 K": -2.4}, "PBE0-D3(BJ)_entropy_at_298_K_J_per_mol_K": 47, "ωB97M-V_Gibbs_energy_at_1_bar_kJ_per_mol": {"298 K": 215, "500 K": 205, "700 K": 195}, "D3(BJ)_dispersion's_part_of_PBE0's_value_kJ_per_mol": 16.7}, "barrier": {"path": "One step, in the reactant's spin, in which one molecule of the co-reactant binds to the centre, and passes a hydrogen to the leaving ligand's donor atom. No other mechanism was searched, and one may be faster. Any complex of the two reactants isn't calculated here. Where a Lewis acid meets a base such as NH3 or H2O, the barrier from their complex can be higher by 100 kJ/mol or more.", "search": "It's the lowest found in 32 tries with the learned potential OrbMol-v2, refined in PBE0-D3(BJ). Only the potential's own saddle, which lies close by, was followed downhill to both sides.", "check_against_measurements": "This kind of step is unchecked, as the check had no such case. A check on 9 measured activation energies (of β-hydride elimination from alkyls of B, Al and Ga, and of the decay of SiH4, Si2H6 and GeH4) missed its marks, as only 5 gave a saddle in PBE0. With ωB97M-V added for such saddles, 9 of the same cases give one, and ωB97M-V is off by a mean of 10 kJ/mol (6.3%), and most on Si2H6, whose saddle lies under its products. Its changes between like molecules are 83% off, and too few are clear for a verdict.", "notes": ["In enthalpy the saddle lies below the separate products, so parting those takes more than this barrier."], "from_the_separate_reactants_to_the_saddle_without_tunnelling": {"enthalpy_at_298_K_kJ_per_mol": {"ωB97M-V": 166.9, "PBE0-D3(BJ)": 147.8, "r²SCAN-D4": 125.6, "ωB97M(2)": 166.5, "CCSD(T)": 157.4}, "agreement": "The 5 values agree on its sign. They span 41 kJ/mol, or 25% of ωB97M-V's.", "its_parts_kJ_per_mol": {"ωB97M-V electronic energy": 172.7, "spin–orbit shift": -0.7, "PBE0-D3(BJ) zero-point energy": 0.8, "heating to 298 K": -5.9}, "PBE0-D3(BJ)_entropy_at_298_K_J_per_mol_K": -168, "ωB97M-V_Gibbs_energy_at_1_bar_kJ_per_mol": {"298 K": 217, "500 K": 251, "700 K": 284}, "D3(BJ)_dispersion's_part_of_PBE0's_value_kJ_per_mol": -14.4}, "saddle_in_PBE0-D3(BJ)": {"imaginary_wavenumber_cm⁻¹": 558, "breaking": [{"bond": "N–H", "length_Å": 1.562, "order": 0.26}, {"bond": "Ir–C", "length_Å": 3.231, "order": 0.03}], "forming": [{"bond": "C–H", "length_Å": 1.211, "order": 0.6}, {"bond": "Ir–N", "length_Å": 2.032, "order": 0.57}], "moving_hydrogen's_intrinsic_charge_e": 0.24, "centre's_intrinsic_charge_e": 0.76, "atoms_Å": "Ir 0.000 0.000 0.000; C 1.126 2.033 2.245; C 0.613 0.671 2.426; C -0.459 0.299 3.388; C 1.441 -0.200 1.713; C 2.531 0.587 1.144; C 2.388 1.880 1.524; H 1.017 2.750 3.055; H -0.784 -0.731 3.247; H -1.334 0.946 3.291; H -0.099 0.406 4.417; H 1.499 -1.263 1.901; H 3.315 0.189 0.516; H 3.014 2.704 1.211; C -0.067 -2.127 0.089; C 1.085 -1.740 -0.612; H -0.906 -2.544 -0.456; H 0.001 -2.484 1.112; H 1.115 -1.834 -1.690; H 2.061 -1.796 -0.143; C -0.769 0.064 -1.944; C -1.823 -0.176 -1.027; H -0.426 -0.744 -2.580; H -0.658 1.046 -2.397; H -2.506 0.627 -0.771; H -2.271 -1.159 -0.957; N -0.514 1.959 0.169; H 0.434 2.409 1.326; H -0.745 2.405 -0.715; H -1.338 2.068 0.752"}}, "rates": {"method": "Transition-state theory for this one path, with no tunnelling or recrossing, for a free precursor molecule in 100 Pa of the co-reactant. It's capped where the step or its reverse would outrun the collisions of hard spheres 5 Å across. Where the two bind by over about 90 kJ/mol, most of the precursor can be held as their complex, and reacts more slowly than this. It's the forward rate alone, in the high-pressure limit, so a small molecule at a reactor's pressure can be far slower, and a surface far faster. The rates aren't checked against measurements, and an error of 10 kJ/mol changes one 8-fold at 300 °C. The methods share their entropies, whose error can be tenfold too, and isn't in the spread.", "200 °C": {"log10_of_the_rate_per_s": {"ωB97M-V": -17.2, "PBE0-D3(BJ)": -15.1, "r²SCAN-D4": -13.2, "ωB97M(2)": -18.3, "CCSD(T)": -16.2}, "spread_across_methods_in_powers_of_ten": 5.1, "in_ωB97M-V": {"set_by": "the saddle", "ΔH_kJ_per_mol": 167, "log10_of_the_prefactor_of_exp(−ΔH/RT)_per_s": 1.2}}, "300 °C": {"log10_of_the_rate_per_s": {"ωB97M-V": -13.9, "PBE0-D3(BJ)": -12.2, "r²SCAN-D4": -10.2, "ωB97M(2)": -13.9, "CCSD(T)": -13.1}, "spread_across_methods_in_powers_of_ten": 3.8, "in_ωB97M-V": {"set_by": "the saddle", "ΔH_kJ_per_mol": 167, "log10_of_the_prefactor_of_exp(−ΔH/RT)_per_s": 1.3}}, "400 °C": {"log10_of_the_rate_per_s": {"ωB97M-V": -11.6, "PBE0-D3(BJ)": -10.1, "r²SCAN-D4": -8.4, "ωB97M(2)": -11.6, "CCSD(T)": -10.9}, "spread_across_methods_in_powers_of_ten": 3.2, "in_ωB97M-V": {"set_by": "the saddle", "ΔH_kJ_per_mol": 168, "log10_of_the_prefactor_of_exp(−ΔH/RT)_per_s": 1.4}}}, "species": [{"species": "Ir(MeCp)(C2H4)2", "name": "bis(ethylene)(methylcyclopentadienyl)iridium", "formula": "C10H15Ir", "spin": "singlet", "spins_tried": ["singlet", "triplet"], "starts_relaxed": {"by the learned potential": 38, "by DFT, until clearly higher": 7}, "in_PBE0-D3(BJ)": {"bonds_to_the_centre": [{"ligand": "MeCp", "count": 1, "binds": "by 5 of its 5 possible donor atoms", "distances_Å": {"Ir–C": [2.175, 2.228, 2.229, 2.24, 2.273]}, "sum_of_those_bonds'_orders": 1.27, "ligand's_intrinsic_charge_e": -0.32}, {"ligand": "C2H4", "count": 2, "binds": "by 2 of its 2 possible donor atoms", "distances_Å": {"Ir–C": [2.1, 2.106]}, "sum_of_those_bonds'_orders": 1.17, "ligand's_intrinsic_charge_e": -0.28}], "angles_degrees": {"C2H4–Ir–C2H4": [94], "C2H4–Ir–MeCp": [133, 134]}, "centre's_charge_e": {"intrinsic": 0.87, "Bader": 0.6}, "dipole_moment_D": 1.94, "highest_filled_level_eV": -5.83, "orbital_gap_eV": 5.65, "zero_point_energy_kJ_per_mol": 582.2, "entropy_at_298_K_J_per_mol_K": 451, "strongest_harmonic_infrared_bands_[cm⁻¹,km/mol]": [[1212, 33], [3049, 29], [3112, 75], [3125, 51], [3207, 62]], "atoms_Å": "Ir 0.000 0.000 0.000; C 0.285 1.715 1.394; C 0.289 0.541 2.189; C -0.635 0.219 3.310; C 1.383 -0.264 1.743; C 2.074 0.411 0.702; C 1.368 1.628 0.456; H -0.413 2.533 1.487; H -0.822 -0.854 3.372; H -1.594 0.723 3.185; H -0.208 0.536 4.265; H 1.642 -1.231 2.148; H 2.961 0.068 0.195; H 1.641 2.383 -0.265; C -1.685 -1.245 0.145; C -0.532 -2.033 -0.144; H -2.426 -1.097 -0.634; H -2.111 -1.262 1.144; H -0.415 -2.475 -1.127; H -0.083 -2.626 0.647; C -0.978 0.924 -1.612; C 0.017 0.019 -2.094; H -0.780 1.991 -1.641; H -2.027 0.679 -1.725; H -0.300 -0.908 -2.560; H 0.943 0.410 -2.504"}}, {"species": "NH3", "name": "ammonia", "formula": "H3N", "smiles": "N", "spin": "singlet"}, {"species": "Ir(NH2)(C2H4)2", "name": "amidobis(ethylene)iridium", "formula": "C4H10IrN", "spin": "singlet", "spins_tried": ["singlet", "triplet"], "starts_relaxed": {"by the learned potential": 38, "by DFT, until clearly higher": 4}, "in_PBE0-D3(BJ)": {"bonds_to_the_centre": [{"ligand": "NH2", "count": 1, "distances_Å": {"Ir–N": 1.912}, "bond_order": 0.84, "relaxed_force_constant_N_per_m": 368, "ligand's_intrinsic_charge_e": -0.34}, {"ligand": "C2H4", "count": 1, "binds": "by 2 of its 2 possible donor atoms", "distances_Å": {"Ir–C": [2.078, 2.13]}, "sum_of_those_bonds'_orders": 1.13, "ligand's_intrinsic_charge_e": -0.33}, {"ligand": "C2H4", "count": 1, "binds": "by 2 of its 2 possible donor atoms", "distances_Å": {"Ir–C": [2.045, 2.08]}, "sum_of_those_bonds'_orders": 1.45, "ligand's_intrinsic_charge_e": -0.08}], "angles_degrees": {"C2H4–Ir–C2H4": [101], "C2H4–Ir–N": [99, 159]}, "centre's_charge_e": {"intrinsic": 0.75, "Bader": 0.67}, "dipole_moment_D": 0.98, "highest_filled_level_eV": -6.07, "orbital_gap_eV": 4.45, "zero_point_energy_kJ_per_mol": 354.1, "entropy_at_298_K_J_per_mol_K": 378, "strongest_harmonic_infrared_bands_[cm⁻¹,km/mol]": [[501, 20], [648, 71], [668, 89], [1234, 52], [3102, 26]], "atoms_Å": "Ir 0.000 0.000 0.000; N 1.134 0.053 1.538; H 1.475 -0.757 2.043; H 1.202 0.866 2.138; C 0.136 0.231 -2.061; C -1.236 0.141 -1.729; H 0.559 1.211 -2.288; H 0.652 -0.594 -2.542; H -1.778 -0.772 -1.956; H -1.851 1.035 -1.736; C -1.770 -0.718 0.824; C -0.873 -1.783 0.493; H -1.843 -0.411 1.864; H -2.676 -0.561 0.255; H -1.075 -2.412 -0.369; H -0.337 -2.294 1.289"}}, {"species": "MeCpH", "name": "1-methylcyclopentadiene", "formula": "C6H8", "smiles": "CC1=CC=CC1", "spin": "singlet"}], "run_times": ["search over shapes, conformers and spins, with the learned potential OrbMol-v2, 4 runs (4 to 26 atoms): 11 to 185 s each on 4 vCPUs (AMD EPYC).", "PBE0-D3(BJ) relaxations and vibrations, in the DFT code (26 atoms): 683 s on 16 vCPUs (AMD EPYC).", "single points in four functionals, with PBE0's charges and bond orders, in the DFT code, 2 runs (26 to 30 atoms): 204 to 210 s each on 16 vCPUs (AMD EPYC).", "PBE0-D3(BJ) relaxations and vibrations, in the DFT code, 2 runs (4 to 14 atoms): 7 to 38 s each on 4 vCPUs (AMD EPYC).", "single points in four functionals, with PBE0's charges and bond orders, in the DFT code, 2 runs (4 to 14 atoms): 15 to 54 s each on 4 vCPUs (AMD EPYC).", "PBE0-D3(BJ) relaxations and vibrations, in the DFT code (16 atoms): 595 s on 8 vCPUs (AMD EPYC).", "single points in four functionals, with PBE0's charges and bond orders, in the DFT code (16 atoms): 319 s on 8 vCPUs (AMD EPYC).", "PBE0 single points without and with spin–orbit coupling, in the DFT code (26 atoms): 20 s on 8 vCPUs (AMD EPYC).", "CCSD(T) in a triple-zeta basis, and MP2 in a quadruple-zeta one, in the DFT code, 2 runs (26 to 30 atoms): 46 to 86 s each on one H200.", "PBE0 single points without and with spin–orbit coupling, in the DFT code, 3 runs (4 to 16 atoms): 3 to 17 s each on 4 vCPUs (AMD EPYC).", "CCSD(T) in a triple-zeta basis, and MP2 in a quadruple-zeta one, in the DFT code (4 atoms): 3 s on 4 vCPUs (AMD EPYC).", "CCSD(T) in a triple-zeta basis, and MP2 in a quadruple-zeta one, in the DFT code, 2 runs (14 to 16 atoms): 27 to 243 s each on 16 vCPUs (AMD EPYC).", "search for the saddle point, with the learned potential OrbMol-v2 (30 atoms): 1,343 s on 4 vCPUs (AMD EPYC).", "PBE0-D3(BJ) saddle search and vibrations, in the DFT code (30 atoms): 316 s on 16 vCPUs (AMD EPYC).", "PBE0 single points without and with spin–orbit coupling, in the DFT code (30 atoms): 15 s on 16 vCPUs (AMD EPYC)."]}